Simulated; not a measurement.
{"series": "Ions by the loss of Me from MMe2(NH3), in the gas", "what_changes": "the central atom, M", "about": "These values are gathered from the members' own records, and the series may have further members that aren't given here. A pair of members is compared in the methods that have both. The methods disagree on it if two put it in opposite orders, each by more than any stated margin, and it's otherwise too close to tell if one is within that margin. Signs are counted likewise. A percentage is null where the mean size is within the margin. Agreement between methods doesn't show that they're right.", "quantities": [{"quantity": "the threshold at 0 K of dissociative attachment, with the electron on what is lost, in eV"}, {"quantity": "the threshold at 0 K of dissociative ionisation, in eV", "methods_and_checks": ["A threshold is the least energy that an electron has to bring for the parts at rest, with no barrier or resonance calculated, and a negative one means that the step gives out energy. Single points in PySCF, in a triple-zeta basis with diffuse functions (quadruple zeta for CCSD(T)), on ωB97X-D3(BJ) structures, with a shared spin–orbit shift and, unless the value is vertical, zero-point energy. A member may never have been made. Each ion has the lowest form that any start reached. Other isomers weren't searched for, and may lie lower. The check that follows covers only the members that are marked as within it. On 16 measured thresholds of dissociative ionisation (of halomethanes, three hydrides and three carbonyls), ωB97M-V is off by a mean of 0.25 eV (2.1%), which passes the limit of 3% that was set beforehand, as do its trends."], "members": [{"member": "e⁻ + ZnMe2(NH3) → ZnMe(NH3)⁺ + CH3 + 2 e⁻", "ωB97M-V": 8.15, "PBE0-D3(BJ)": 8.05, "r²SCAN-D4": 8.0, "B2GP-PLYP-D3(BJ)": 8.03, "CCSD(T)": 8.16}, {"member": "e⁻ + BMe2(NH3) → BMe(NH3)⁺ + CH3 + 2 e⁻", "ωB97M-V": 9.49, "PBE0-D3(BJ)": 9.49, "r²SCAN-D4": 9.32, "B2GP-PLYP-D3(BJ)": 9.36, "CCSD(T)": 9.52}, {"member": "e⁻ + AlMe2(NH3) → AlMe(NH3)⁺ + CH3 + 2 e⁻", "ωB97M-V": 8.49, "PBE0-D3(BJ)": 8.51, "r²SCAN-D4": 8.43, "B2GP-PLYP-D3(BJ)": 8.44, "CCSD(T)": 8.62}, {"member": "e⁻ + GaMe2(NH3) → GaMe(NH3)⁺ + CH3 + 2 e⁻", "ωB97M-V": 8.28, "PBE0-D3(BJ)": 8.22, "r²SCAN-D4": 8.17, "B2GP-PLYP-D3(BJ)": 8.21, "CCSD(T)": 8.37}, {"member": "e⁻ + InMe2(NH3) → InMe(NH3)⁺ + CH3 + 2 e⁻", "ωB97M-V": 7.88, "PBE0-D3(BJ)": 7.74, "r²SCAN-D4": 7.65, "B2GP-PLYP-D3(BJ)": 7.71, "CCSD(T)": 7.87}], "agreement": {"margin": 0.05, "all methods": {"on_each_member's_sign": {"agree": 5, "disagree": 0}, "on_each_pair's_order": {"agree": 10, "disagree": 0}}, "PBE0-D3(BJ) against ωB97M-V": {"on_each_member's_sign": {"agree": 5, "disagree": 0}, "on_each_pair's_order": {"agree": 10, "disagree": 0}, "mean_difference": -0.056, "mean_absolute_difference_as_percent_of_the_mean_size": 0.8, "mean_absolute_difference_in_changes_between_members_as_percent_of_their_mean_size": 11.8}, "r²SCAN-D4 against ωB97M-V": {"on_each_member's_sign": {"agree": 5, "disagree": 0}, "on_each_pair's_order": {"agree": 10, "disagree": 0}, "mean_difference": -0.144, "mean_absolute_difference_as_percent_of_the_mean_size": 1.7, "mean_absolute_difference_in_changes_between_members_as_percent_of_their_mean_size": 11.2}, "B2GP-PLYP-D3(BJ) against ωB97M-V": {"on_each_member's_sign": {"agree": 5, "disagree": 0}, "on_each_pair's_order": {"agree": 10, "disagree": 0}, "mean_difference": -0.108, "mean_absolute_difference_as_percent_of_the_mean_size": 1.3, "mean_absolute_difference_in_changes_between_members_as_percent_of_their_mean_size": 8.4}, "CCSD(T) against ωB97M-V": {"on_each_member's_sign": {"agree": 5, "disagree": 0}, "on_each_pair's_order": {"agree": 10, "disagree": 0}, "mean_difference": 0.05, "mean_absolute_difference_as_percent_of_the_mean_size": 0.6, "mean_absolute_difference_in_changes_between_members_as_percent_of_their_mean_size": 10.1}}}, {"quantity": "the threshold at 0 K of dissociative attachment, with the electron on what remains, in eV"}]}